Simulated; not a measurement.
{"formula": "La4SnSbO", "space_group": "Cmcm", "property": "magnetic moments under pressure", "method": {"name": "r²SCAN+rVV10, from cells of slightly less and more volume with the shape and atoms relaxed, at 0 K", "program": "dft", "known_error": "In our tests of r²SCAN on three strongly magnetic metals, the net moment's fall with pressure was within 12% of the measured one in two of them, but three times too small in YFe₂, and in 29 crystals whose d ln m/d ln V was 1 or more, another meta-GGA found no magnetic order in half, and typically differed by a factor of two in the rest."}, "notes": ["The values leave out spin–orbit coupling.", "The remaining notes are on the crystal's structure and ground state.", "r²SCAN+rVV10 can give a metal moments that are too large, or that the real one lacks, and can choose the wrong order."], "values": {"log_moment_slope_with_log_volume": 0.73, "hydrostatic_bulk_modulus_GPa": 62.0}, "structure": {"cell": {"a": 6.715, "b": 18.248, "c": 6.665}, "sites": [["La", "4c", 0, 0.0666, 0.25], ["La", "4c", 0, 0.423, 0.25], ["La", "8d", 0.25, 0.25, 0], ["Sn", "4c", 0, 0.8864, 0.25], ["Sb", "4c", 0, 0.6125, 0.25], ["O", "4c", 0, 0.2928, 0.25]], "relaxed_in": "r²SCAN+rVV10", "starting_structure": "a calculated one from the Alexandria database"}, "ground_state": {"method": "r²SCAN+rVV10", "program": "dft", "energy_above_hull_meV_per_atom": 41, "magnetic_order": "ferromagnetic"}, "notes_on_the_results": {"notes": ["With 2% less and more volume (steps of 0.02 in ln V), and the shape and atoms relaxed, in the same magnetic order, the pressure changes by +1.29 and −1.19 GPa, which is a bulk modulus of 62.0 GPa. Each 1% of volume changes a by 0.36%, b by 0.30% and c by 0.34%.", "The integral of the spin density's size, which is 0.32 μB per atom, changes by −1.55% when squeezed and by +1.36% when stretched, so d ln m/d ln V is 0.73. The net moment changes by −0.028 and +0.024 μB per formula unit."]}, "run_times": {"this_property": ["r²SCAN+rVV10 relaxation in a fixed cell, 6 runs (14 atoms, 216 k-points, spin-polarised): from 38 s (3 steps) to 3.0 min (4 steps) on 16 vCPUs, summing to 7.2 min."]}}